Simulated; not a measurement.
{"material": "amorphous Ga₈₉Sn₁₁ oxide", "nominal_atomic_percent": {"Ga": 34.83, "O": 60.86, "Sn": 4.31}, "how_its_cells_were_made": "The learned potential PET-MAD-S 1.6 cooled 6 melts of about 98 atoms (starting temperature 2800 to 3300 K) at 62 to 72 K/ps, with its pressure corrected to DFT's, to 45% of their starting temperature, and then to 300 K in a few ps. VASP, in r²SCAN+rVV10 without spin, then relaxed each glass's atoms and volume at 0 K. Springs kept the hot anions from pairing. So fast a quench leaves more disorder than a real glass has, and the composition may really crystallise or unmix.", "cell": "Number 1 of 6. One cell's values scatter about the glass's.", "atoms_in_the_cell": {"Ga": 34, "O": 59, "Sn": 4}, "structure": {"method": "A learned potential's quench, last relaxed in r²SCAN+rVV10 by our DFT code.", "cubic_cell_side_angstrom": 10.537, "positions_angstrom": {"Ga": [[6.88, 1.82, 4.86], [6.48, 5.13, 1.47], [0.01, 7.54, 5.25], [9.43, 4.29, 4.94], [8.76, 9.48, 2.85], [8.11, 2.59, 2.47], [9.49, 0.21, 10.42], [3.87, 4.18, 9.33], [4.14, 0.55, 6.3], [8.72, 6.47, 3.24], [6.65, 3.64, 7.84], [3.73, 8.84, 8.52], [5.92, 6.62, 9.27], [1.77, 5.45, 4.26], [10.08, 1.35, 4.5], [9.29, 8.39, 7.75], [4.48, 5.78, 6.81], [3.49, 5.76, 1.2], [4.73, 1.33, 9.4], [9.29, 1.48, 7.52], [3.67, 8.94, 1.62], [5.77, 7.88, 2.97], [6.51, 9.29, 5.34], [2.65, 2.5, 4.45], [10.05, 5.14, 7.76], [6.31, 4.65, 4.73], [1.26, 10.14, 6.89], [6.9, 9.4, 8.62], [1.47, 2.61, 10.45], [3.83, 2.75, 1.68], [0.63, 5.49, 1.36], [8.75, 6.78, 10.27], [1.31, 0.31, 2.38], [3.34, 8.17, 5.38]], "O": [[10.02, 0.22, 3.03], [5.37, 3.06, 9.03], [2.09, 1.69, 1.41], [0.47, 9.98, 0.64], [5.45, 9.4, 1.83], [0.91, 4.23, 8.53], [8.1, 2.64, 8.47], [10.37, 9.14, 6.28], [9.08, 10.33, 8.58], [5.0, 8.37, 4.66], [2.1, 5.14, 2.52], [1.34, 1.27, 4.17], [10.41, 1.83, 9.67], [8.0, 5.44, 4.76], [4.85, 4.48, 1.75], [7.89, 7.82, 8.92], [3.39, 4.54, 7.59], [10.24, 7.67, 9.39], [6.97, 6.31, 0.17], [6.88, 6.4, 2.78], [2.9, 3.9, 0.36], [3.8, 7.5, 7.07], [4.35, 0.07, 8.05], [1.76, 3.94, 5.29], [5.75, 0.47, 5.44], [8.38, 1.6, 0.72], [9.52, 6.38, 1.47], [6.46, 3.25, 6.09], [7.43, 9.13, 6.85], [6.42, 0.3, 9.65], [2.79, 9.88, 5.84], [9.53, 2.95, 3.65], [4.05, 2.42, 3.43], [10.43, 5.67, 4.17], [1.87, 7.15, 4.98], [4.32, 5.89, 9.94], [9.85, 6.73, 6.82], [4.18, 7.22, 2.16], [8.94, 5.14, 9.26], [9.65, 8.02, 3.69], [6.11, 5.48, 7.78], [0.61, 1.36, 6.97], [2.78, 2.21, 9.02], [7.89, 3.98, 1.24], [8.25, 9.56, 1.03], [1.79, 6.68, 0.51], [4.75, 5.5, 5.04], [6.74, 3.25, 3.61], [7.27, 8.86, 3.75], [7.34, 0.92, 3.02], [3.32, 2.12, 6.17], [1.84, 9.14, 8.33], [8.63, 1.25, 5.69], [0.17, 3.84, 0.73], [3.21, 9.02, 10.39], [9.7, 3.73, 6.61], [2.38, 9.45, 2.74], [5.42, 8.33, 8.99], [4.9, 1.5, 0.75]], "Sn": [[1.94, 3.08, 7.3], [6.6, 0.33, 1.15], [1.29, 8.45, 10.21], [9.05, 3.32, 10.2]]}}, "density": {"method": "The volume that VASP's r²SCAN+rVV10 gave after the learned potential's quench.", "known_error": "It was 4% from the measured density (root mean square) in 45 oxide glasses and dense films.", "g_per_cm3": 5.38}, "thermal_conductivity": {"method": "Calculated by the harmonic theory of Allen and Feldman, in r²SCAN+rVV10 without spin, by our plane-wave PAW DFT code. That relaxed the cell's atoms again at its volume, to 0.003 eV/Å, and found its force constants by perturbation theory, at 500 eV and Γ. They were interpolated to 4×4×4 wavevectors, with the long-ranged forces of the Born charges. A mode's diffusivity sums its couplings to the others by the heat flux, and we gave that sum's delta function a Gaussian's standard deviation of 1.1 meV, which is four spacings of the lower half of the modes. The modes have Bose–Einstein statistics, and the structure is frozen at every temperature. Anharmonicity, the long free paths of sound waves, any electrons' heat and a film's interfaces are left out.", "known_error": "It usually reads low, and it failed its check on films. For about 55 bulk oxide glasses at room temperature, it gave a median 0.8 of the measured value, and 0.65 to 1.1 for eight in ten. About a quarter of those were measured as diffusivities, which we multiplied by our own heat capacities. For 19 oxide and nitride films the median was 0.8 too, but that range was 0.5 to 1.6, and it predicted the changes between one laboratory's films no better than assuming none. In–Zn and In–Ga–Zn oxides read 0.45 to 0.75, and no oxide of Hf or Zr could be checked. Other temperatures are nearly unchecked, and the cold values can be much lower still, as Si₃N₄'s was at 100 K.", "at_300_k_w_per_m_k": 0.888, "along_x_y_and_z_at_300_k_w_per_m_k": [0.921, 0.875, 0.867], "by_temperature_w_per_m_k": {"100 K": 0.489, "150 K": 0.654, "200 K": 0.762, "250 K": 0.836, "300 K": 0.888, "400 K": 0.952, "500 K": 0.988, "600 K": 1.01}}, "dielectric_response": {"method": "Perturbation theory in r²SCAN+rVV10 by our DFT code, on a shifted 2×2×2 mesh, with the ions' part from the harmonic modes at Γ. One soft mode can dominate that part in a cell.", "known_error": "These weren't themselves checked against measurements. In 356 oxide cells both constants were a median 2% above those of a method in VASP, whose static constant erred by about 25% against measured oxides. That one was 1.6 to 1.8 times too high for five of nine films with much La or Zr, and only 0.4 to 0.6 of the four highest measured constants, those of Nb₂O₅, SrTa₂O₆, LaLuO₃ and a bismuth borate.", "electronic_dielectric_constant": 3.65, "static_dielectric_constant": 12.1, "mean_born_charges_e": {"Ga": 2.98, "O": -1.99, "Sn": 3.96}}, "run_times": ["r²SCAN+rVV10 relaxation, perturbation theory with a field and Allen–Feldman sums in our DFT code (97 atoms): 486 s on 16 vCPUs (AMD EPYC)."]}